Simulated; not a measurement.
{"formula": "BaAg2ZrBr8", "space_group": "P-1", "property": "refractive index and optical absorption", "method": {"name": "r²SCAN+rVV10 by independent particles, moved to HSE06's gap, without excitons, local fields, phonons or spin–orbit coupling", "program": "dft", "known_error": "In our tests on 54 crystals with direct gaps over 1.2 eV, it missed the refractive index measured below the gap by 3% on average, while Abbe numbers were about a quarter too high, and absorption near the edge was often only half the measured."}, "notes": ["The onsets share the error of HSE06's gap. In our tests on nine compounds of Cu with an early transition metal, HSE06 was usually too wide, by 0.3 eV on average, and in two such oxides of Ag it was within 0.25.", "Coordinates of k are in the reciprocal axes of the conventional cell.", "The remaining notes are on the crystal's structure and ground state.", "r²SCAN+rVV10 puts Cu's and Ag's filled d levels too high, so such a compound's gap is typically 1 to 2 eV too narrow, and can close."], "structure": {"cell": {"a": 6.672, "b": 6.845, "c": 9.026, "alpha": 67.76, "beta": 89.5, "gamma": 79.61}, "sites": [["Ag", "2i", 0.4975, 0.2799, 0.2032], ["Ba", "1a", 0, 0, 0], ["Zr", "1b", 0, 0, 0.5], ["Br", "2i", 0.0625, 0.2914, 0.2135], ["Br", "2i", 0.1407, 0.2234, 0.6411], ["Br", "2i", 0.3628, 0.7762, 0.5075], ["Br", "2i", 0.4547, 0.7289, 0.0838]], "relaxed_in": "r²SCAN+rVV10", "starting_structure": "a calculated one from the Alexandria database"}, "values": {"refractive_index_at_long_wavelengths": 2.03, "electronic_permittivity": 4.11, "refractive_index_at_589_nm": 2.13, "refractive_index_at_589_nm_by_polarisation": {"at 16° from b": 2.07, "at 15° from c": 2.11, "at 25° from a": 2.19}, "birefringence_at_long_wavelengths": 0.076, "birefringence_at_589_nm": 0.111, "abbe_number": 11, "onset_of_direct_absorption_at_1_per_μm_eV": 2.81, "onset_above_band_gap_eV": 0.09, "onset_of_direct_absorption_at_10_per_μm_eV": 3.72, "direct_absorption_at_589_nm_per_μm": 0, "efficiency_of_an_ideal_solar_cell_0.5_μm_thick_by_direct_absorption_percent": 6.5}, "ground_state": {"method": "r²SCAN+rVV10", "program": "dft", "energy_above_hull_meV_per_atom": 55, "magnetic_order": "none"}, "notes_on_the_results": {"notes": ["Every transition is moved up by 0.83 eV, which makes the least direct gap 2.79 eV, as in HSE06. The band gap in HSE06 is 2.71 eV, and without phonons nothing is absorbed between the two.", "The transition across r²SCAN+rVV10's least direct gap, at the zone-boundary point k = (0.5, 0, −0.5), is weak: its Kane energy 2|p|²/m is 0.31 eV, as a mean over polarisations. No transition at that point up to 3.0 eV higher has a mean Kane energy of 1 eV.", "Some polarisation reaches 1 per μm at 2.79 eV, and at 3.00 eV all of them do, a spread of 0.21 eV. The first polarisation lies at 47° from b and the last at 29° from c, 64° apart.", "Up to 10 eV, the mean ε₂, smoothed by 0.1 eV, has peaks of 2.5 at 4.9 eV and 4.6 at 8.9 eV.", "Sunlight (AM1.5G) offers 3.9 mA/cm² above the band gap of 2.71 eV, of which a film 500 nm thick on a mirror, with no reflection at its front, absorbs 3.0 by direct transitions. With only the radiative loss of a perfect absorber with that gap, a film's efficiency would be 6.5%."]}, "run_times": {"this_property": ["HSE06 single point with band energies (12 atoms, 32 k-points, bands at 5 k-points): 44 s on 32 vCPUs (Intel Xeon).", "r²SCAN+rVV10 single point with independent-particle optics (12 atoms, 48 k-points, 134 bands, k·p interpolation between the k-points): 40 s on 16 vCPUs (Intel Xeon).", "r²SCAN+rVV10 single point with independent-particle optics (12 atoms, 48 k-points, 1 k-point for the optics, 34 empty bands): 20 s on 16 vCPUs (Intel Xeon).", "Together these used 39 vCPU-minutes."]}}